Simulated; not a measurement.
{"series": "Ions by the loss of Ph from MH2Ph, in the gas", "what_changes": "the central atom, M", "about": "These values are gathered from the members' own records, and the series may have further members that aren't given here. A pair of members is compared in the methods that have both. The methods disagree on it if two put it in opposite orders, each by more than any stated margin, and it's otherwise too close to tell if one is within that margin. Signs are counted likewise. A percentage is null where the mean size is within the margin. Agreement between methods doesn't show that they're right.", "quantities": [{"quantity": "the threshold at 0 K of dissociative attachment, with the electron on what is lost, in eV", "methods_and_checks": ["A threshold is the least energy that an electron has to bring for the parts at rest, with no barrier or resonance calculated, and a negative one means that the step gives out energy. Single points in PySCF, in a triple-zeta basis with diffuse functions (quadruple zeta for CCSD(T)), on ωB97X-D3(BJ) structures, with a shared spin–orbit shift and, unless the value is vertical, zero-point energy. A member may never have been made. Each ion has the lowest form that any start reached. Other isomers weren't searched for, and may lie lower. Thresholds of attachment aren't checked against measurements."], "members": [{"member": "e⁻ + BH2Ph → BH2 + Ph⁻", "ωB97M-V": 4.07, "PBE0-D3(BJ)": 4.11, "r²SCAN-D4": 3.96, "B2GP-PLYP-D3(BJ)": 4.06, "CCSD(T)": 4.01}, {"member": "e⁻ + AlH2Ph → AlH2 + Ph⁻", "ωB97M-V": 2.93, "PBE0-D3(BJ)": 2.88, "r²SCAN-D4": 2.81, "B2GP-PLYP-D3(BJ)": 2.95, "CCSD(T)": 2.9}, {"member": "e⁻ + GaH2Ph → GaH2 + Ph⁻", "ωB97M-V": 2.59, "PBE0-D3(BJ)": 2.68, "r²SCAN-D4": 2.6, "B2GP-PLYP-D3(BJ)": 2.75, "CCSD(T)": 2.67}, {"member": "e⁻ + InH2Ph → InH2 + Ph⁻", "ωB97M-V": 2.09, "PBE0-D3(BJ)": 2.15, "r²SCAN-D4": 2.04, "B2GP-PLYP-D3(BJ)": 2.23, "CCSD(T)": 2.14}, {"member": "e⁻ + SiH2Ph → SiH2 + Ph⁻", "ωB97M-V": 2.03, "PBE0-D3(BJ)": 2.49, "r²SCAN-D4": 2.55, "B2GP-PLYP-D3(BJ)": 2.28, "CCSD(T)": 2.13}, {"member": "e⁻ + GeH2Ph → GeH2 + Ph⁻", "ωB97M-V": 1.46, "PBE0-D3(BJ)": 1.78, "r²SCAN-D4": 1.82, "B2GP-PLYP-D3(BJ)": 1.69, "CCSD(T)": 1.56}, {"member": "e⁻ + SnH2Ph → SnH2 + Ph⁻", "ωB97M-V": 1.04, "PBE0-D3(BJ)": 1.25, "r²SCAN-D4": 1.26, "B2GP-PLYP-D3(BJ)": 1.17, "CCSD(T)": 1.07}, {"member": "e⁻ + PH2Ph → PH2 + Ph⁻", "ωB97M-V": 2.42, "PBE0-D3(BJ)": 2.49, "r²SCAN-D4": 2.34, "B2GP-PLYP-D3(BJ)": 2.44, "CCSD(T)": 2.39}, {"member": "e⁻ + AsH2Ph → AsH2 + Ph⁻", "ωB97M-V": 1.98, "PBE0-D3(BJ)": 2.13, "r²SCAN-D4": 2.02, "B2GP-PLYP-D3(BJ)": 2.09, "CCSD(T)": 1.99}, {"member": "e⁻ + SbH2Ph → SbH2 + Ph⁻", "ωB97M-V": 1.68, "PBE0-D3(BJ)": 1.83, "r²SCAN-D4": 1.7, "B2GP-PLYP-D3(BJ)": 1.8, "CCSD(T)": 1.7}], "agreement": {"margin": 0.05, "all methods": {"on_each_member's_sign": {"agree": 10, "disagree": 0}, "on_each_pair's_order": {"agree": 39, "disagree": 3, "too_close_to_tell": 3}}, "PBE0-D3(BJ) against ωB97M-V": {"on_each_member's_sign": {"agree": 10, "disagree": 0}, "on_each_pair's_order": {"agree": 40, "disagree": 1, "too_close_to_tell": 4}, "mean_difference": 0.15, "mean_absolute_difference_as_percent_of_the_mean_size": 7.2, "mean_absolute_difference_in_changes_between_members_as_percent_of_their_mean_size": 17.5}, "r²SCAN-D4 against ωB97M-V": {"on_each_member's_sign": {"agree": 10, "disagree": 0}, "on_each_pair's_order": {"agree": 39, "disagree": 3, "too_close_to_tell": 3}, "mean_difference": 0.081, "mean_absolute_difference_as_percent_of_the_mean_size": 6.9, "mean_absolute_difference_in_changes_between_members_as_percent_of_their_mean_size": 24.9}, "B2GP-PLYP-D3(BJ) against ωB97M-V": {"on_each_member's_sign": {"agree": 10, "disagree": 0}, "on_each_pair's_order": {"agree": 43, "disagree": 0, "too_close_to_tell": 2}, "mean_difference": 0.117, "mean_absolute_difference_as_percent_of_the_mean_size": 5.3, "mean_absolute_difference_in_changes_between_members_as_percent_of_their_mean_size": 10.6}, "CCSD(T) against ωB97M-V": {"on_each_member's_sign": {"agree": 10, "disagree": 0}, "on_each_pair's_order": {"agree": 43, "disagree": 0, "too_close_to_tell": 2}, "mean_difference": 0.027, "mean_absolute_difference_as_percent_of_the_mean_size": 2.3, "mean_absolute_difference_in_changes_between_members_as_percent_of_their_mean_size": 7.0}}}, {"quantity": "the threshold at 0 K of dissociative ionisation, in eV", "methods_and_checks": ["A threshold is the least energy that an electron has to bring for the parts at rest, with no barrier or resonance calculated, and a negative one means that the step gives out energy. Single points in PySCF, in a triple-zeta basis with diffuse functions (quadruple zeta for CCSD(T)), on ωB97X-D3(BJ) structures, with a shared spin–orbit shift and, unless the value is vertical, zero-point energy. A member may never have been made. Each ion has the lowest form that any start reached. Other isomers weren't searched for, and may lie lower. The check that follows covers only the members that are marked as within it. On 16 measured thresholds of dissociative ionisation (of halomethanes, three hydrides and three carbonyls), ωB97M-V is off by a mean of 0.25 eV (2.1%), which passes the limit of 3% that was set beforehand, as do its trends."], "members": [{"member": "e⁻ + BH2Ph → BH2⁺ + Ph + 2 e⁻", "ωB97M-V": 13.36, "PBE0-D3(BJ)": 13.45, "r²SCAN-D4": 13.36, "B2GP-PLYP-D3(BJ)": 13.33, "CCSD(T)": 13.35}, {"member": "e⁻ + AlH2Ph → AlH2⁺ + Ph + 2 e⁻", "ωB97M-V": 11.02, "PBE0-D3(BJ)": 11.01, "r²SCAN-D4": 10.94, "B2GP-PLYP-D3(BJ)": 11.07, "CCSD(T)": 11.11}, {"member": "e⁻ + GaH2Ph → GaH2⁺ + Ph + 2 e⁻", "ωB97M-V": 10.67, "PBE0-D3(BJ)": 10.64, "r²SCAN-D4": 10.61, "B2GP-PLYP-D3(BJ)": 10.76, "CCSD(T)": 10.79}, {"member": "e⁻ + InH2Ph → InH2⁺ + Ph + 2 e⁻", "ωB97M-V": 9.88, "PBE0-D3(BJ)": 9.77, "r²SCAN-D4": 9.69, "B2GP-PLYP-D3(BJ)": 9.93, "CCSD(T)": 9.94}, {"member": "e⁻ + SiH2Ph → SiH2⁺ + Ph + 2 e⁻", "ωB97M-V": 12.2, "PBE0-D3(BJ)": 12.33, "r²SCAN-D4": 12.28, "B2GP-PLYP-D3(BJ)": 12.24, "CCSD(T)": 12.35}, {"member": "e⁻ + GeH2Ph → GeH2⁺ (as loosely held pieces) + Ph + 2 e⁻", "note": "GeH2⁺ has 2 stretched or broken Ge–H bonds (2.19 Å) and 1 new H–H contact at a bonding distance (0.77 Å). Without the long bonds, its pieces are Ge (Hirshfeld charge +0.82) and H2 (Hirshfeld charge +0.18). So this value isn't comparable with an intact ion's.", "ωB97M-V": 11.32, "PBE0-D3(BJ)": 11.5, "r²SCAN-D4": 11.57, "B2GP-PLYP-D3(BJ)": 11.49, "CCSD(T)": 11.56}, {"member": "e⁻ + SnH2Ph → SnH2⁺ (as loosely held pieces) + Ph + 2 e⁻", "note": "SnH2⁺ has 2 stretched or broken Sn–H bonds (2.47 Å) and 1 new H–H contact at a bonding distance (0.76 Å). Without the long bonds, its pieces are Sn (Hirshfeld charge +0.86) and H2 (Hirshfeld charge +0.14). So this value isn't comparable with an intact ion's.", "ωB97M-V": 9.88, "PBE0-D3(BJ)": 9.92, "r²SCAN-D4": 9.93, "B2GP-PLYP-D3(BJ)": 9.85, "CCSD(T)": 9.94}, {"member": "e⁻ + PH2Ph → PH2⁺ + Ph + 2 e⁻", "ωB97M-V": 13.22, "PBE0-D3(BJ)": 13.4, "r²SCAN-D4": 13.36, "B2GP-PLYP-D3(BJ)": 13.29, "CCSD(T)": 13.29}, {"member": "e⁻ + AsH2Ph → AsH2⁺ + Ph + 2 e⁻", "ωB97M-V": 12.41, "PBE0-D3(BJ)": 12.54, "r²SCAN-D4": 12.54, "B2GP-PLYP-D3(BJ)": 12.5, "CCSD(T)": 12.46}, {"member": "e⁻ + SbH2Ph → SbH2⁺ + Ph + 2 e⁻", "ωB97M-V": 11.44, "PBE0-D3(BJ)": 11.48, "r²SCAN-D4": 11.43, "B2GP-PLYP-D3(BJ)": 11.47, "CCSD(T)": 11.42}], "agreement": {"margin": 0.05, "all methods": {"on_each_member's_sign": {"agree": 10, "disagree": 0}, "on_each_pair's_order": {"agree": 42, "disagree": 2, "too_close_to_tell": 1}}, "PBE0-D3(BJ) against ωB97M-V": {"on_each_member's_sign": {"agree": 10, "disagree": 0}, "on_each_pair's_order": {"agree": 42, "disagree": 0, "too_close_to_tell": 3}, "mean_difference": 0.064, "mean_absolute_difference_as_percent_of_the_mean_size": 0.8, "mean_absolute_difference_in_changes_between_members_as_percent_of_their_mean_size": 7.6}, "r²SCAN-D4 against ωB97M-V": {"on_each_member's_sign": {"agree": 10, "disagree": 0}, "on_each_pair's_order": {"agree": 42, "disagree": 1, "too_close_to_tell": 2}, "mean_difference": 0.031, "mean_absolute_difference_as_percent_of_the_mean_size": 0.9, "mean_absolute_difference_in_changes_between_members_as_percent_of_their_mean_size": 10.1}, "B2GP-PLYP-D3(BJ) against ωB97M-V": {"on_each_member's_sign": {"agree": 10, "disagree": 0}, "on_each_pair's_order": {"agree": 42, "disagree": 0, "too_close_to_tell": 3}, "mean_difference": 0.053, "mean_absolute_difference_as_percent_of_the_mean_size": 0.6, "mean_absolute_difference_in_changes_between_members_as_percent_of_their_mean_size": 4.5}, "CCSD(T) against ωB97M-V": {"on_each_member's_sign": {"agree": 10, "disagree": 0}, "on_each_pair's_order": {"agree": 43, "disagree": 1, "too_close_to_tell": 1}, "mean_difference": 0.081, "mean_absolute_difference_as_percent_of_the_mean_size": 0.8, "mean_absolute_difference_in_changes_between_members_as_percent_of_their_mean_size": 5.8}}}, {"quantity": "the threshold at 0 K of dissociative attachment, with the electron on what remains, in eV", "methods_and_checks": ["A threshold is the least energy that an electron has to bring for the parts at rest, with no barrier or resonance calculated, and a negative one means that the step gives out energy. Single points in PySCF, in a triple-zeta basis with diffuse functions (quadruple zeta for CCSD(T)), on ωB97X-D3(BJ) structures, with a shared spin–orbit shift and, unless the value is vertical, zero-point energy. A member may never have been made. Each ion has the lowest form that any start reached. Other isomers weren't searched for, and may lie lower. Thresholds of attachment aren't checked against measurements."], "members": [{"member": "e⁻ + BH2Ph → BH2⁻ + Ph", "note": "The singlet of BH2⁻ lies too close to its triplet to be sure of its spin.", "ωB97M-V": 4.93, "PBE0-D3(BJ)": 4.62, "r²SCAN-D4": 4.33, "B2GP-PLYP-D3(BJ)": 4.98, "CCSD(T)": 4.87}, {"member": "e⁻ + AlH2Ph → AlH2⁻ + Ph", "ωB97M-V": 2.95, "PBE0-D3(BJ)": 2.8, "r²SCAN-D4": 2.73, "B2GP-PLYP-D3(BJ)": 3.09, "CCSD(T)": 2.9}, {"member": "e⁻ + GaH2Ph → GaH2⁻ + Ph", "ωB97M-V": 2.53, "PBE0-D3(BJ)": 2.47, "r²SCAN-D4": 2.35, "B2GP-PLYP-D3(BJ)": 2.74, "CCSD(T)": 2.6}, {"member": "e⁻ + InH2Ph → InH2⁻ + Ph", "ωB97M-V": 1.86, "PBE0-D3(BJ)": 1.75, "r²SCAN-D4": 1.58, "B2GP-PLYP-D3(BJ)": 1.96, "CCSD(T)": 1.85}, {"member": "e⁻ + SiH2Ph → SiH2⁻ + Ph", "ωB97M-V": 2.18, "PBE0-D3(BJ)": 2.16, "r²SCAN-D4": 2.03, "B2GP-PLYP-D3(BJ)": 2.32, "CCSD(T)": 2.18}, {"member": "e⁻ + GeH2Ph → GeH2⁻ + Ph", "ωB97M-V": 1.57, "PBE0-D3(BJ)": 1.54, "r²SCAN-D4": 1.38, "B2GP-PLYP-D3(BJ)": 1.72, "CCSD(T)": 1.61}, {"member": "e⁻ + SnH2Ph → SnH2⁻ + Ph", "ωB97M-V": 1.02, "PBE0-D3(BJ)": 0.94, "r²SCAN-D4": 0.77, "B2GP-PLYP-D3(BJ)": 1.12, "CCSD(T)": 1.02}, {"member": "e⁻ + PH2Ph → PH2⁻ + Ph", "ωB97M-V": 2.31, "PBE0-D3(BJ)": 2.27, "r²SCAN-D4": 2.07, "B2GP-PLYP-D3(BJ)": 2.39, "CCSD(T)": 2.29}, {"member": "e⁻ + AsH2Ph → AsH2⁻ + Ph", "ωB97M-V": 1.92, "PBE0-D3(BJ)": 1.88, "r²SCAN-D4": 1.71, "B2GP-PLYP-D3(BJ)": 2.02, "CCSD(T)": 1.89}, {"member": "e⁻ + SbH2Ph → SbH2⁻ + Ph", "ωB97M-V": 1.49, "PBE0-D3(BJ)": 1.44, "r²SCAN-D4": 1.28, "B2GP-PLYP-D3(BJ)": 1.62, "CCSD(T)": 1.49}], "agreement": {"margin": 0.05, "all methods": {"on_each_member's_sign": {"agree": 10, "disagree": 0}, "on_each_pair's_order": {"agree": 43, "disagree": 0, "too_close_to_tell": 2}}, "PBE0-D3(BJ) against ωB97M-V": {"on_each_member's_sign": {"agree": 10, "disagree": 0}, "on_each_pair's_order": {"agree": 45, "disagree": 0}, "mean_difference": -0.089, "mean_absolute_difference_as_percent_of_the_mean_size": 3.9, "mean_absolute_difference_in_changes_between_members_as_percent_of_their_mean_size": 7.6}, "r²SCAN-D4 against ωB97M-V": {"on_each_member's_sign": {"agree": 10, "disagree": 0}, "on_each_pair's_order": {"agree": 44, "disagree": 0, "too_close_to_tell": 1}, "mean_difference": -0.253, "mean_absolute_difference_as_percent_of_the_mean_size": 11.1, "mean_absolute_difference_in_changes_between_members_as_percent_of_their_mean_size": 9.9}, "B2GP-PLYP-D3(BJ) against ωB97M-V": {"on_each_member's_sign": {"agree": 10, "disagree": 0}, "on_each_pair's_order": {"agree": 45, "disagree": 0}, "mean_difference": 0.12, "mean_absolute_difference_as_percent_of_the_mean_size": 5.3, "mean_absolute_difference_in_changes_between_members_as_percent_of_their_mean_size": 4.4}, "CCSD(T) against ωB97M-V": {"on_each_member's_sign": {"agree": 10, "disagree": 0}, "on_each_pair's_order": {"agree": 44, "disagree": 0, "too_close_to_tell": 1}, "mean_difference": -0.006, "mean_absolute_difference_as_percent_of_the_mean_size": 1.2, "mean_absolute_difference_in_changes_between_members_as_percent_of_their_mean_size": 3.9}}}]}